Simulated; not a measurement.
{"formula": "Ti3Ni4P4", "space_group": "Pm", "property": "relaxed structure and formation energy", "method": {"name": "r²SCAN", "program": "dft", "known_error": "On compounds other than oxides and halides in our tests, it missed measured formation enthalpies by 0.06 eV per atom and volumes by 1.6% on average. Its competing phases and elements may have used any of our builds. Put on one zero, their energies agreed within 0.13 meV per atom in nine of ten, but about one magnetic run in fifty ended in another state."}, "notes": ["A learned potential took the relaxation's first steps, and DFT finished it. No distortion of lower symmetry was looked for, except any that an order of spins or orbitals brings, so the crystal may be unstable against one.", "The hull is built from a list of measured and predicted phases of these elements, in the same method. Most of those were relaxed by a learned potential and then loosely by DFT, which in a few left the potential's cell as it was.", "In our tests the cohesive energies of 22 transition metals missed by 0.4 eV per atom on average, and a compound carries its elements' errors in proportion.", "The states at the Fermi level are averaged over about 0.1 eV.", "A label such as Ti1 counts that element's sites, in the structure's order.", "The formation energy is relative to ω-Ti (lower in r²SCAN than its usual form), ferromagnetic fcc Ni and black P (measured enthalpies usually start from red P or else from white P, which lies higher).", "Our list of phases has no other structure of this formula, so none was compared."], "values": {"formation_energy_eV_per_atom": -1.024, "energy_above_hull_meV_per_atom": 0, "cohesive_energy_eV_per_atom": 5.22, "band_gap_eV": 0.0, "states_at_fermi_level_per_eV_per_atom": 0.24, "unenhanced_sommerfeld_coefficient_mJ_per_K2_per_mol_of_atoms": 0.56, "density_g_per_cm3": 5.8, "volume_Å3_per_atom": 13.08, "magnetic_order": "none", "dimensions_of_bonding": 3, "is_polar": true, "nearest_neighbours_Å": {"Ni–P": 2.22, "Ti–P": 2.41}, "neighbours": {"Ti1": "5 P (1 at 2.41, 2 at 2.48 and 2 at 2.57 Å), 6 Ni at 2.74 to 2.82 Å and 2 Ti at 3.14 and 3.19 Å", "Ti2": "5 P (3 at 2.53 and 2 at 2.58 Å), 6 Ni at 2.67 to 2.86 Å and 4 Ti (2 at 3.04, 1 at 3.14 and 1 at 3.19 Å) [1 more P at 3.46 Å]", "Ti3": "5 P (2 at 2.52, 1 at 2.53 and 2 at 2.59 Å), 6 Ni at 2.65 to 2.81 Å and 2 Ti at 3.04 Å [1 more P at 3.35 Å]", "Ni1 and Ni2": "4 P at 2.22 to 2.35 Å, 2 Ni at 2.54 to 2.58 Å and 4 Ti at 2.66 to 2.86 Å [NiP₄ tetrahedron, angles 95 to 118°]", "Ni3 and Ni4": "4 P at 2.24 to 2.32 Å, 2 Ni at 2.54 to 2.58 Å and 5 Ti at 2.65 to 2.81 Å [NiP₄ tetrahedron, angles 95 to 118°]", "P1 and P2": "4 Ni at 2.22 to 2.35 Å and 3 Ti at 2.41 to 2.59 Å", "P3": "4 Ni (2 at 2.24, 1 at 2.31 and 1 at 2.32 Å) and 4 Ti (2 at 2.48 and 2 at 2.58 Å)", "P4": "4 Ni (2 at 2.25, 1 at 2.27 and 1 at 2.31 Å) and 5 Ti (3 at 2.53 and 2 at 2.57 Å)"}, "lowest_mixture_of_other_formulas": [{"formula": "TiNiP", "space_group": "Pnma", "share_of_atoms": 0.818, "formation_energy_eV_per_atom": -1.131, "structure_is_from": "the Materials Project"}, {"formula": "Ni5P4", "space_group": "P6_3mc", "share_of_atoms": 0.136, "formation_energy_eV_per_atom": -0.504, "structure_is_from": "the Materials Project"}, {"formula": "NiP2", "space_group": "Pnnm", "share_of_atoms": 0.045, "formation_energy_eV_per_atom": -0.436, "structure_is_by_analogy": true}], "energy_above_that_mixture_meV_per_atom": -10}, "structure": {"cell": {"a": 5.988, "b": 3.542, "c": 6.785, "beta": 90.17}, "sites": [["Ti", "1a", 0, 0, 0], ["Ti", "1a", 0.4955, 0, 0.85], ["Ti", "1b", 0.5505, 0.5, 0.4887], ["Ni", "1a", 0.3922, 0, 0.2319], ["Ni", "1a", 0.8859, 0, 0.6092], ["Ni", "1b", 0.1685, 0.5, 0.7271], ["Ni", "1b", 0.6647, 0.5, 0.1121], ["P", "1a", 0.2579, 0, 0.5403], ["P", "1a", 0.7781, 0, 0.2955], ["P", "1b", 0.2845, 0.5, 0.0544], ["P", "1b", 0.7908, 0.5, 0.7966]], "relaxed_in": "r²SCAN", "before_relaxation": {"source": "a calculated one from the Open Quantum Materials Database", "space_group": "Pm", "cell": {"a": 5.992, "b": 3.552, "c": 6.841, "beta": 90.03}, "sites": [["Ti", "1a", 0, 0, 0], ["Ti", "1a", 0.4959, 0, 0.8521], ["Ti", "1b", 0.5535, 0.5, 0.4918], ["Ni", "1a", 0.3916, 0, 0.2349], ["Ni", "1a", 0.8867, 0, 0.6103], ["Ni", "1b", 0.1712, 0.5, 0.7294], ["Ni", "1b", 0.6665, 0.5, 0.1148], ["P", "1a", 0.261, 0, 0.5431], ["P", "1a", 0.7811, 0, 0.2975], ["P", "1b", 0.2844, 0.5, 0.056], ["P", "1b", 0.7912, 0.5, 0.7992]]}}, "notes_on_the_results": {"notes": ["Through its 5 P, Ti1 shares edges with 4 Ti and 6 Ni, and corners with 8 Ti (Ti–P–Ti 135 to 138°) and 8 Ni. Through its 5 P, Ti2 shares edges with 6 Ti and 6 Ni, and corners with 4 Ti (Ti–P–Ti 138°) and 8 Ni. Through its 5 P, Ti3 shares edges with 4 Ti and 6 Ni, and corners with 4 Ti (Ti–P–Ti 135 to 136°) and 8 Ni. Through its 4 P, Ni1 shares edges with 4 Ti and 2 Ni, and corners with 6 Ti and 8 Ni (Ni–P–Ni 105 to 128°). Through its 4 P, Ni2 shares edges with 4 Ti and 2 Ni, and corners with 8 Ti and 8 Ni (Ni–P–Ni 104 to 128°). Through their 4 P, Ni3 and Ni4 each share edges with 5 Ti and 2 Ni, and corners with 5 Ti and 8 Ni (Ni–P–Ni 103 to 128°).", "The relaxed crystal is itself among the listed phases, one from OQMD.", "No lower state came from starting with parallel spins.", "It has no gap, as the valence and conduction bands overlap, by at least 0.30 eV."]}, "run_times": {"relaxation_and_ground_state": ["The learned potential PET-OMat, first guess at the structure, which DFT may not use (11 atoms): 10 s on 4 vCPUs (Intel Xeon).", "r²SCAN single point, 2 runs (11 atoms): 16 s (216 k-points, light settings) and 20 s (60 k-points, spin-polarised) on 4 vCPUs (AMD EPYC).", "r²SCAN single point, 3 runs (11 atoms): from 11 s (216 k-points, spin-polarised, light settings) to 17 s (600 k-points) on 16 vCPUs (AMD EPYC), summing to 41 s.", "r²SCAN relaxation (11 atoms, 270 k-points, 5 steps): 16 s on 16 vCPUs (AMD EPYC).", "r²SCAN single point with band energies, 3 runs (11 atoms, 320 k-points): from 11 s (bands at 45 k-points) to 42 s (bands at 1,423 k-points) on 16 vCPUs (AMD EPYC), summing to 75 s.", "r²SCAN single point with band energies (11 atoms, 320 k-points, bands at 10 k-points): 27 s on 4 vCPUs (AMD EPYC).", "Together these used 40 vCPU-minutes."]}}